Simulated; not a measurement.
{"property": "hyperfine couplings of a paramagnetic defect, as ESR and ENDOR would see them", "host": "Hf₀.₅Zr₀.₅O₂ in hafnia's polar orthorhombic form, with Hf and Zr in alternate (001) planes", "formula": "HfZrO4", "defect": "La on a site of Zr next to Y on a site of Zr", "symbol": "La_Zr–Y_Zr", "charge": -1, "spin_S": "1/2", "method": "Every coupling is calculated by DFT, and not measured, in the plane-wave PAW program VASP 6.6.1 (a patched build), with the tensors as in Szász, Hornos, Marsman and Gali (Phys. Rev. B 88, 075202). Each is under its method's name: the screened hybrid HSE06; DD-PBE0, an unscreened hybrid with a share of 1/ε∞ = 0.205 of exact exchange (with ε∞ from r²SCAN in our DFT code); the meta-GGA r²SCAN; or the GGA PBEsol. With less exact exchange a trapped carrier tends to spread further. The cell has 144 sites, on r²SCAN's lattice from our DFT code, with the Γ point alone, a cutoff of 400 eV and the PAW files Hf_sv, La_GW, O, Y_sv and Zr_sv_GW. The starting structure and the spin came from an earlier search over sites, shapes and spins, in r²SCAN and HSE06 in our DFT code. HSE06 relaxed it at that spin, aiming at forces under 0.05 eV/Å. Each method was then made self-consistent at that one structure and spin, from HSE06's orbitals. The contact term includes VASP's perturbative term for the core's polarisation at O, which VASP finds with a GGA's potential in every method. It leaves out the frozen core's polarisation at Hf, La, Y and Zr. No quadrupole coupling is given for La and Hf, as the field gradient there depends too much on the PAW file or on spin–orbit coupling. The calculation is scalar-relativistic, with no spin–orbit coupling, and so has no g shift and no orbital term. It has no vibrations either. Nuclear spins, moments and abundances are from EasySpin's table, after Stone (IAEA INDC(NDS)-0658 and 0650).", "lab_check": "For nuclei other than transition-metal guests' own, the method passed its check against 73 measured couplings of 45 centres: HSE06's median error in a coupling's size was 7%, with 65 within 30%. DD-PBE0's was 7%, r²SCAN's 10% and PBEsol's 19%. HSE06's median error in 16 measured quadrupole couplings' sizes was 8%, and 58 of 71 centres had the point group of their source's model. Signs weren't checked, and many of the measured values were read from abstracts or from others' tables. Another 8 measured centres have no finished calculation.", "known_error": "In tests in HSE06 on a few centres, the largest coupling of the atom with the most spin changed by up to 7% in a cell twice as large (5 centres, in SiC, AlN, Si₃N₄ and HfO₂), by up to 3% with a higher cutoff and finer grids (9 centres), and by under 1% when relaxed further (10). In the first two of those tests, weaker couplings changed by up to 11% and 6%. All of those were at the Γ point. For five more centres in smaller cells of InGaZnO₄, In₂O₃ and ZnO, three of them at a mean-value point, the higher cutoff and finer grids changed none by over 4%. In narrower gaps the spin reaches further, and the errors are larger: for Se⁺ in Si, in PBEsol, 512 sites on a mesh changed the nearest Si's coupling by about 20%, and a weaker one by over a factor of two. Each PAW file was tested on a few small radicals or free ions, against all-electron X2C in PySCF in the same functional, with the coupling's operator by our own code. Each isotope below has VASP's error in a for the worst test with s-like spin, and for the worst with pure p or d spin, whose a comes from polarisation alone, where there was such a test. Those errors are percentages of the all-electron HSE06 value, and a positive one lies on the side away from zero. With p or d spin, much of r²SCAN's and PBEsol's difference from HSE06 in a is this error in the core's treatment, so b and the atoms' spins compare the functionals more fairly. The field gradients weren't tested in that way. Quadrupole couplings of B, Zn, Ga, Ge and In may be somewhat off. Searching 61 defects again, with three times the random moves, found a lower state at 7 of their 183 stable charges (4%).", "definitions": "Couplings are for H = S·A·I, with the state's whole spin S, and include the sign of the isotope's magnetic moment. The isotropic part a is the contact term. The axial part b is half of the dipolar principal value of largest size, so an axial tensor has a + 2b along its axis and a − b across it. At g = 2, 28.0 MHz splits a line by 1 mT. Vzz is the electric field gradient's principal value of largest size, and η is |Vxx − Vyy|/|Vzz|. In the methods other than HSE06, b and Vzz are from the principal values whose axes lie nearest to HSE06's. An atom's spin is the net spin, in electrons, of all the space that is nearer to it than to any other atom, so a vacancy's is shared among its neighbours. The parts by angular momentum are those within its PAW sphere, which misses much of a diffuse orbital and can take in some of a neighbour's. Places are in Å from the defect's middle. They and the axes are in the Cartesian frame of the primitive cell below. A small v is a vacancy.", "notes": ["In the search this charge was never the lowest, at any Fermi level in the gap, so it would be seen only out of equilibrium, as after light or irradiation.", "A small a of Zr is rough, and wasn't used in finding the point group. The couplings were calculated with VASP's fine grid doubled. "], "structure_in_HSE06": {"in_words": "One Y lies on a 7-fold site of Zr, with 8 O at 2.14 to 2.92 Å. One La lies on a 7-fold site of Zr, with 8 O at 2.29 to 2.94 Å. Those two atoms are 3.71 Å apart.", "atoms_as_element_x_y_z_spin": ["Y 1.35 1.27 0.03 -0.01", "La -1.35 -1.27 -0.03 0.03", "O 2.02 -0.56 -0.86 0.00", "O 2.67 2.39 1.31 0.00", "O -0.62 0.74 -0.86 0.55", "O 0.47 0.15 1.79 0.00", "O 0.05 -2.53 1.29 0.00", "O 2.85 2.36 -1.37 0.00", "O -3.35 -0.32 -0.89 0.00", "O -0.06 2.71 1.28 0.00", "O 0.05 2.69 -1.37 0.38", "O -2.13 -0.33 2.01 0.00", "O -2.74 -2.79 1.27 0.02", "O -2.60 -2.85 -1.40 0.00", "O 0.22 -2.52 -1.42 0.00", "O 3.17 -0.32 1.68 0.00"]}, "spin_on_all_atoms_by_element": {"HSE06": {"Hf": -0.01, "La": 0.03, "O": 0.99, "Y": -0.01, "Zr": -0.01}, "DD-PBE0": {"Hf": -0.01, "La": 0.04, "O": 0.98, "Y": -0.01, "Zr": -0.01}, "r²SCAN": {"Hf": -0.01, "La": 0.04, "O": 0.98, "Y": -0.01, "Zr": -0.01}, "PBEsol": {"Hf": 0.0, "La": 0.04, "O": 0.97, "Y": 0.0, "Zr": -0.01}}, "isotopes": {"¹³⁹La": {"I": "7/2", "γ/2π_MHz/T": 6.061, "Q_barn": 0.2, "natural_abundance_percent": 99.91, "tests_on_radicals": {"with pure d spin": "none", "with s-like spin": {"all_electron_a_in_HSE06_MHz": 2920, "VASP's_error_percent": {"HSE06": -8, "r²SCAN": -11, "PBEsol": -17}}, "VASP's_error_in_b_in_HSE06_percent": -2}}, "⁸⁹Y": {"I": "1/2", "γ/2π_MHz/T": -2.095, "natural_abundance_percent": 100.0, "tests_on_radicals": {"with pure d spin": "none", "with s-like spin": {"all_electron_a_in_HSE06_MHz": -782, "VASP's_error_percent": {"HSE06": 3, "r²SCAN": 4, "PBEsol": 3}}, "VASP's_error_in_b_in_HSE06_percent": 8}}, "¹⁷O": {"I": "5/2", "γ/2π_MHz/T": -5.774, "Q_barn": -0.0256, "natural_abundance_percent": 0.038, "tests_on_radicals": {"with s-like spin": {"all_electron_a_in_HSE06_MHz": -275, "VASP's_error_percent": {"HSE06": 3, "r²SCAN": 15, "PBEsol": 6}}, "with pure p spin": {"all_electron_a_in_HSE06_MHz": -58.8, "VASP's_error_percent": {"HSE06": 5, "r²SCAN": 69, "PBEsol": 19}}, "VASP's_error_in_b_in_HSE06_percent": 2}}, "¹⁷⁷Hf": {"I": "7/2", "γ/2π_MHz/T": 1.728, "Q_barn": 3.37, "natural_abundance_percent": 18.6, "tests_on_radicals": {"with pure d spin": "none", "with s-like spin": {"all_electron_a_in_HSE06_MHz": 511, "VASP's_error_percent": {"HSE06": 10, "r²SCAN": 10, "PBEsol": 12}}, "VASP's_error_in_b_in_HSE06_percent": -7}}, "⁹¹Zr": {"I": "5/2", "γ/2π_MHz/T": -3.975, "Q_barn": -0.176, "natural_abundance_percent": 11.22, "tests_on_radicals": {"with pure d spin": {"all_electron_a_in_HSE06_MHz": 241, "VASP's_error_percent": {"HSE06": 16, "r²SCAN": 58}}, "with s-like spin": {"all_electron_a_in_HSE06_MHz": -255, "VASP's_error_percent": {"HSE06": -12, "r²SCAN": -9, "PBEsol": -10}}, "VASP's_error_in_b_in_HSE06_percent": 0}}}, "about_the_shells": "No symmetry was imposed on the runs. The approximate point group has those of the crystal's operations that keep the nearby atoms within 0.07 Å (0.2 Å in a flexible network, if its bonds match), and the main spins and their couplings within 15%, in HSE06 or on a mesh if one was run. Spins and tensors are averaged over it, since the supercell and its k-point often have less symmetry than the defect. Where they split like nuclei by more than that, the group found is too low. A shell is the nuclei of one element that lie about as far from the defect's middle and whose principal values match within about 5% of the largest, by symmetry or by chance. Its values are their mean, and its place, neighbours and axis are those of one of them. Only the defect's own atoms, those with the most spin and the most strongly coupled are given, and none that lies nearly as close to the defect's image in the next cell. The values are for one frozen structure, whose spin can be gathered on fewer atoms than ESR finds. A real centre that hops or tunnels between like distortions shows their average, and one on another of the host's sites may differ.", "approximate_point_group": "C1", "shells": [{"nucleus": "¹³⁹La", "count": 1, "role": "the defect's own", "place_Å": "-1.35 -1.27 -0.03", "from_the_nearest_atom_with_the_most_spin_Å": 2.29, "neighbours": "8 O at 2.29 to 2.94 Å", "spin_on_each_atom": {"HSE06": 0.034, "DD-PBE0": 0.035, "r²SCAN": 0.036, "PBEsol": 0.038}, "spin_in_its_sphere_in_HSE06": {"s": 0.004, "p": 0.021, "d": 0.007, "f": 0.005}, "isotropic_a_MHz": {"HSE06": 132, "DD-PBE0": 126, "r²SCAN": 141, "PBEsol": 80.2}, "axial_b_MHz": {"HSE06": 53.2, "DD-PBE0": 53.6, "r²SCAN": 56.1, "PBEsol": 57.7}, "principal_values_in_HSE06_MHz": [239, 79.7, 78.9], "axis_of_b_in_HSE06": "0.28 0.85 -0.44"}, {"nucleus": "⁸⁹Y", "count": 1, "role": "the defect's own", "place_Å": "1.35 1.27 0.03", "from_the_nearest_atom_with_the_most_spin_Å": 2.23, "neighbours": "8 O at 2.14 to 2.92 Å", "spin_on_each_atom": {"HSE06": -0.007, "DD-PBE0": -0.006, "r²SCAN": -0.006, "PBEsol": -0.004}, "spin_in_its_sphere_in_HSE06": {"s": -0.002, "p": -0.003, "d": -0.008, "f": 0.001}, "isotropic_a_MHz": {"HSE06": 8.08, "DD-PBE0": 7.57, "r²SCAN": 6.6, "PBEsol": 5.35}, "axial_b_MHz": {"HSE06": -0.48, "DD-PBE0": -0.48, "r²SCAN": -0.5, "PBEsol": -0.54}, "principal_values_in_HSE06_MHz": [8.77, 8.33, 7.12], "axis_of_b_in_HSE06": "0.72 0.69 -0.12"}, {"nucleus": "¹⁷O", "count": 1, "role": "the one with the most spin in HSE06", "place_Å": "-0.62 0.74 -0.86", "neighbours": "1 Hf at 2.06 Å, 1 O at 2.12 Å, 1 Y at 2.23 Å and 1 La at 2.29 Å", "spin_on_each_atom": {"HSE06": 0.551, "DD-PBE0": 0.538, "r²SCAN": 0.51, "PBEsol": 0.452}, "spin_in_its_sphere_in_HSE06": {"s": 0.011, "p": 0.476}, "isotropic_a_MHz": {"HSE06": -58.5, "DD-PBE0": -53.6, "r²SCAN": -82.6, "PBEsol": -37.2}, "core's_part_of_a_in_HSE06_MHz": 77.0, "axial_b_MHz": {"HSE06": -89.7, "DD-PBE0": -87.7, "r²SCAN": -83.7, "PBEsol": -71.6}, "principal_values_in_HSE06_MHz": [-238, 31.8, 30.5], "axis_of_b_in_HSE06": "0.29 0.95 -0.13", "quadrupole_coupling_eQVzz/h_MHz": {"HSE06": -9.79, "DD-PBE0": -9.5, "r²SCAN": -8.76, "PBEsol": -7.32}, "η_in_HSE06": 0.3}, {"nucleus": "¹⁷O", "count": 1, "place_Å": "0.05 2.69 -1.37", "from_the_nearest_atom_with_the_most_spin_Å": 2.12, "neighbours": "1 O at 2.12 Å, 2 Hf at 2.18 to 2.26 Å, 1 Zr at 2.21 Å and 1 Y at 2.38 Å", "spin_on_each_atom": {"HSE06": 0.375, "DD-PBE0": 0.376, "r²SCAN": 0.365, "PBEsol": 0.347}, "spin_in_its_sphere_in_HSE06": {"s": 0.011, "p": 0.323}, "isotropic_a_MHz": {"HSE06": -72.3, "DD-PBE0": -67.7, "r²SCAN": -85.1, "PBEsol": -49.2}, "core's_part_of_a_in_HSE06_MHz": 52.3, "axial_b_MHz": {"HSE06": -61.3, "DD-PBE0": -61.2, "r²SCAN": -59.5, "PBEsol": -54.6}, "principal_values_in_HSE06_MHz": [-195, -11.0, -10.9], "axis_of_b_in_HSE06": "0.25 0.94 -0.23", "quadrupole_coupling_eQVzz/h_MHz": {"HSE06": -6.21, "DD-PBE0": -6.2, "r²SCAN": -5.9, "PBEsol": -5.39}, "η_in_HSE06": 0.31}, {"nucleus": "¹⁷⁷Hf", "count": 1, "place_Å": "1.55 3.66 -2.61", "from_the_nearest_atom_with_the_most_spin_Å": 4.04, "neighbours": "7 O at 2.03 to 2.29 Å", "spin_on_each_atom": {"HSE06": 0.008, "DD-PBE0": 0.008, "r²SCAN": 0.007, "PBEsol": 0.008}, "spin_in_its_sphere_in_HSE06": {"p": 0.002, "d": 0.003}, "isotropic_a_MHz": {"HSE06": 18.4, "DD-PBE0": 18.3, "r²SCAN": 16.5, "PBEsol": 13.4}, "axial_b_MHz": {"HSE06": 4.72, "DD-PBE0": 4.83, "r²SCAN": 4.82, "PBEsol": 5.1}, "principal_values_in_HSE06_MHz": [27.8, 13.9, 13.5], "axis_of_b_in_HSE06": "0.79 0.22 -0.58"}, {"nucleus": "¹⁷⁷Hf", "count": 1, "place_Å": "-1.17 1.36 -2.74", "from_the_nearest_atom_with_the_most_spin_Å": 2.06, "neighbours": "7 O at 2.03 to 2.26 Å", "spin_on_each_atom": {"HSE06": -0.013, "DD-PBE0": -0.012, "r²SCAN": -0.011, "PBEsol": -0.008}, "spin_in_its_sphere_in_HSE06": {"s": -0.001, "p": -0.001, "d": -0.013}, "isotropic_a_MHz": {"HSE06": -25.9, "DD-PBE0": -24.4, "r²SCAN": -22.7, "PBEsol": -18.1}, "axial_b_MHz": {"HSE06": -0.78, "DD-PBE0": -0.75, "r²SCAN": -0.69, "PBEsol": -0.6}, "principal_values_in_HSE06_MHz": [-27.5, -25.2, -25.0], "axis_of_b_in_HSE06": "0.75 0.30 0.59"}, {"nucleus": "¹⁷O", "count": 1, "place_Å": "-2.74 -2.79 1.28", "from_the_nearest_atom_with_the_most_spin_Å": 4.64, "neighbours": "1 Zr at 2.12 Å, 2 Hf at 2.13 to 2.24 Å and 1 La at 2.44 Å", "spin_on_each_atom": {"HSE06": 0.016, "DD-PBE0": 0.017, "r²SCAN": 0.024, "PBEsol": 0.031}, "spin_in_its_sphere_in_HSE06": {"s": 0.001, "p": 0.015}, "isotropic_a_MHz": {"HSE06": -3.81, "DD-PBE0": -3.63, "r²SCAN": -5.02, "PBEsol": -2.75}, "core's_part_of_a_in_HSE06_MHz": 2.41, "axial_b_MHz": {"HSE06": -2.9, "DD-PBE0": -3.1, "r²SCAN": -4.15, "PBEsol": -4.98}, "principal_values_in_HSE06_MHz": [-9.62, -0.92, -0.91], "axis_of_b_in_HSE06": "0.57 0.61 -0.56", "quadrupole_coupling_eQVzz/h_MHz": {"HSE06": -1.58, "DD-PBE0": -1.55, "r²SCAN": -1.51, "PBEsol": -1.34}, "η_in_HSE06": 0.77}, {"nucleus": "⁹¹Zr", "count": 1, "place_Å": "-1.47 3.61 -0.05", "from_the_nearest_atom_with_the_most_spin_Å": 3.11, "neighbours": "7 O at 2.05 to 2.21 Å", "spin_on_each_atom": {"HSE06": -0.006, "DD-PBE0": -0.006, "r²SCAN": -0.006, "PBEsol": -0.006}, "spin_in_its_sphere_in_HSE06": {"s": -0.001, "d": -0.004}, "isotropic_a_MHz": {"HSE06": 4.48, "DD-PBE0": 4.41, "r²SCAN": 4.53, "PBEsol": 4.33}, "axial_b_MHz": {"HSE06": 0.16, "DD-PBE0": 0.16, "r²SCAN": 0.19, "PBEsol": 0.17}, "principal_values_in_HSE06_MHz": [4.81, 4.39, 4.25], "axis_of_b_in_HSE06": "-0.57 -0.02 0.82", "quadrupole_coupling_eQVzz/h_MHz": {"HSE06": 12.4, "DD-PBE0": 12.3, "r²SCAN": 12.2, "PBEsol": 12.0}, "η_in_HSE06": 0.88}], "agreement_between_methods": {"about": "Each is against HSE06. The overlap is 1 − Σ|s − s′|/Σ(|s| + |s′|) over all atoms, and is 1 where their spins are the same. The counts and the mean are over the shells above that have a principal value of 5 MHz or more in HSE06, and the mean is of the changes' sizes, in the principal value whose axis lies nearest to that of HSE06's largest. DD-PBE0 has nearly HSE06's share of exact exchange in this host, so their agreement is little test.", "DD-PBE0": {"overlap_of_the_atoms'_spins": 0.99, "shells_with_the_same_sign_of_a": "7 of 7", "same_strongest_shell": true, "mean_change_in_the_largest_principal_value_percent": 3}, "r²SCAN": {"overlap_of_the_atoms'_spins": 0.95, "shells_with_the_same_sign_of_a": "7 of 7", "same_strongest_shell": true, "mean_change_in_the_largest_principal_value_percent": 13}, "PBEsol": {"overlap_of_the_atoms'_spins": 0.88, "shells_with_the_same_sign_of_a": "7 of 7", "same_strongest_shell": true, "mean_change_in_the_largest_principal_value_percent": 24}}, "host_crystal": {"space_group": "Pc", "primitive_cell_Å": ["0.0000 5.0511 0.0000", "-0.0077 0.0000 5.0781", "5.2654 0.0000 -0.0080"], "supercell_matrix": [[-2, 1, -1], [1, -2, -1], [-1, -2, 1]], "nearest_image_Å": 12.5}, "run_times": ["a rough start in PBEsol or PBEsol+U, an HSE06 relaxation, and the couplings in HSE06 and then in the three other methods, in VASP (144 atoms): 8,688 s on 16 vCPUs (Intel Xeon)."]}